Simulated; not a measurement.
{"subject": "A step of wet etching: the Si–N bond of SiF₃–NHSi(OH)₃, attacked in water by H₃O⁺ (hydrolysis), with 3 further water molecules", "context": "The cluster is a free molecule that stands for one site of silicon nitride, with no lattice to hold it. The etchant is met in acid baths. Clusters and etchants are crossed systematically, so this needn't be a workable etch, and one step's rate isn't a film's etch rate.", "cluster_smiles": "O[Si](O)(O)[NH:2][Si:1](F)(F)F", "etchant_smiles": "[OH3+:3]", "numbered_atoms": "1 is the centre, 2 leaves it, and 3 or an atom like it attacks. Protons on N, O, S and halogens are free to move, so the names are of the starting forms.", "total_charge": 1, "method": {"search": "A learned potential (OrbMol-v2), with a correction for the solvent that we fitted to DFT, searched at random for the complexes, intermediates and saddles, with protons passing directly or by way of the other molecules. It kept only paths on which the named etchant breaks the named bond, though a water may bind the centre too, and which leave the cluster's other bonds whole. So an attack by another of the molecules, on another bond or on a capping group may be faster. Most of that search ran on a quicker network that we taught to copy the potential, which then refined the lowest. All structures are closed shells, so no path by way of radicals, or of the solid's own electrons and holes, was searched.", "structures_and_vibrations": "B3LYP-D4 in PySCF, in a C-PCM continuum of water with SMD's radii (but at least 2 Å for metals), then converged the lowest candidates, followed each saddle downhill to both its ends by relaxations in short steps, and gave the vibrations, by differences of its forces. Its basis is def2-SVP on H to F, and def2-TZVP on heavier atoms without the main groups' f functions, with diffuse functions on N, chalcogens and halogens. Every structure, vibration and energy here is from DFT or beyond. ", "energies": "Final energies are single points by PySCF, in the def2-TZVPD basis with density fitting, in SMD's continuum of water at 25 °C, with SMD18's radii for Br and I and at least 2 Å for each metal. Elements past Kr have def2's scalar-relativistic core potentials, and there is no other relativity, no spin–orbit coupling and no counterpoise correction. The second continuum is C-PCM, with 1.2 times the van der Waals radii (1.32 Å for H, and at least 2.4 Å for metals) and no surface tensions. The values in a vacuum are on the same structures. There most ions with two or more negative charges don't bind their last electrons, which only the basis holds in. CCSD(T) is a composite estimate of its basis limit in a vacuum, with ωB97M-V's solvation energy added: Hartree–Fock in quadruple zeta, MP2's correlation extrapolated from triple and quadruple zeta (both by PySCF), and Psi4's DLPNO-CCSD(T) less its local MP2 in triple zeta, with its normal cut-offs, but for a tight one on pairs and looser ones on triples. The bases are jun-cc-pV(n+d)Z for H, B to F and Al to Cl, cc-pwCVnZ for the d block, and aug-cc-pwCVnZ less its highest diffuse shell for the heavier p block, with core potentials from Cu on. The d block's outer cores and the heavier p block's d shells are correlated, and other cores are frozen. On 14 small reactions of ours, the local approximation was 0.014 eV (0.6% of their mean size) from canonical CCSD(T) on average, and at most 0.04 eV (3%), and bound every complex a little too weakly.", "charges_and_bond_orders": "Charges, Wiberg's bond orders (both in intrinsic atomic orbitals) and frontier levels are ωB97M-V's in SMD. Atoms are numbered by their lines in that point's own structure, and angles are in degrees.", "free_energies": "A free energy adds to each method's energy the zero-point and thermal terms of a rigid rotor and harmonic oscillator, with Grimme's free-rotor entropy for soft modes, at 1 mol/L. Each state is the lowest arrangement that was found for it, with no symmetry number or entropy of conformers, so values are for one bond. Changes of conformer and of hydrogen bonds, the moves of protons away from an intermediate's centre or within the reactants' and products' complexes, and a metal's uptake of water are all taken to be fast.", "barriers_and_rates": "The barrier is the largest rise in free energy along the path, from the separate reactants, their complex, or any intermediate that is reached before that rise's top. B3LYP-D4, with estimated thermal terms, judges which minima off the path are so reached. But where such a minimum seemed deep enough to raise the barrier, and its way in lay within about 30 kJ/mol of that top, ωB97M-V at 25 °C settles it for all methods. Every method's barrier is along the path that is lowest by ωB97M-V, which needn't be its own lowest. Rates are Eyring's, with no tunnelling or recrossing. The continuum is that of pure water at 25 °C at every temperature, which is a rough stand-in for a hot or concentrated bath, and its own entropy is counted in the energy. Bringing molecules together costs a gas's entropy here, so a barrier from the separate reactants probably grows too fast with temperature, by roughly 15 kJ/mol in 100 K, and these rates give no reliable activation energy."}, "known_errors": "These calculations missed their check against measurements, in every method. On 31 measured rates of molecules in water, ωB97M-V's barriers are 13 kJ/mol (17%) off on average, which is over a hundredfold in rate. It orders 49 of 53 clearly different pairs of molecules' rates rightly, but its differences are about as far off as the measured ones are large. Against 19 etch rates of Si, Ge and their compounds, each taken as one site's barrier, it's 27 kJ/mol (30%) off, and orders only 16 of 21 clear pairs rightly, so it doesn't predict selectivities. Its 22 activation energies are 30 kJ/mol (51%) too low on average. No molecule tested an oxidation, fluoride's attack on Si, or any bond of Si or Ge but Si–O, and nothing tested HfO₂, ZrO₂, a low-k film or any III–V compound but AlN. For Si–N bonds, ωB97M-V's barriers are 38 kJ/mol (40%) too low on average against six etch rates of silicon nitride, and they wrongly make it faster than silica in dilute HF. Water's own path also runs in such a bath, so a barrier above water's doesn't mean that this etchant slows the step. In our own tests, three new searches in place of the one, with an earlier and less thorough way of following them up, moved 102 barriers by 4 kJ/mol (6%) on average, 13 of them by over 10, and by at most 26. Converging and vibrating the structures again in a triple-zeta basis on every atom moved 21 smaller cases' barriers by 1.2 kJ/mol (1.4%) on average, and by at most 4. The forces leave out the grid's response. Adding it, on a finer grid, moved 34 structures' free energies by 0.3 kJ/mol on average (0.4% of a typical barrier), and by at most 3.", "separate_reactants": {"about": "The zero of every level is the cluster alone at 1 mol/L, and the etchant together with its waters at 1 mol/L, each in the continuum.", "cluster": {"centre": "Si6", "centre's_charge": 2.09, "centre's_neighbours": [{"atoms": "Si6–N5", "group": "NH(Si), which leaves", "length_ang": 1.672, "bond_order": 0.84, "charge": -1.24, "hydrogen_bonds_accepted": 0}, {"atoms": "Si6–F7", "group": "F", "length_ang": 1.592, "bond_order": 0.65, "charge": -0.57, "hydrogen_bonds_accepted": 0, "angle_from_the_leaving_atom": 115}, {"atoms": "Si6–F8", "group": "F", "length_ang": 1.592, "bond_order": 0.65, "charge": -0.57, "hydrogen_bonds_accepted": 0, "angle_from_the_leaving_atom": 114}, {"atoms": "Si6–F9", "group": "F", "length_ang": 1.59, "bond_order": 0.66, "charge": -0.57, "hydrogen_bonds_accepted": 0, "angle_from_the_leaving_atom": 110}], "highest_filled_eV": -10.99, "lowest_empty_eV": 0.519}, "etchant_with_its_waters": {"molecules": "H₃O⁺ + 3 H₂O", "highest_filled_eV": -12.24, "imaginary_modes_counted_as_real_per_cm": ["30i"]}}, "mechanism": "associative: the centre takes a new group, and the bond breaks afterwards", "lowest_path_found": [{"point": "the reactants' complex", "molecules": "Si₂H₄NO₃F₃ + H₃O⁺ + 3 H₂O", "free_energy_at_25_C_kJ_per_mol": {"ωB97M-V": 30.9, "PBE0-D3(BJ)": 27.5, "r²SCAN-D4": 25.6, "LC-ωPBE-D3(BJ)": 32.9, "ωB97M-V in C-PCM": 35.2}, "energy_without_thermal_terms_by_ωB97M-V_kJ_per_mol": -41.6, "centre": "Si6", "centre's_charge": 2.07, "centre's_neighbours": [{"atoms": "Si6–N5", "group": "NH(Si), which leaves", "length_ang": 1.672, "bond_order": 0.83, "charge": -1.24, "hydrogen_bonds_accepted": 0}, {"atoms": "Si6–F7", "group": "F", "length_ang": 1.597, "bond_order": 0.64, "charge": -0.57, "hydrogen_bonds_accepted": 0, "angle_from_the_leaving_atom": 109}, {"atoms": "Si6–F8", "group": "F", "length_ang": 1.593, "bond_order": 0.65, "charge": -0.57, "hydrogen_bonds_accepted": 0, "angle_from_the_leaving_atom": 118}, {"atoms": "Si6–F9", "group": "F", "length_ang": 1.59, "bond_order": 0.66, "charge": -0.57, "hydrogen_bonds_accepted": 0, "angle_from_the_leaving_atom": 114}]}, {"point": "saddle 1", "what": "Between the two ends of its descents, Si6–O12 forms.", "unstable_mode_per_cm": "135i", "that_mode_mostly_changes": ["Si6–O12"], "free_energy_at_25_C_kJ_per_mol": {"ωB97M-V": 52.7, "PBE0-D3(BJ)": 53.5, "r²SCAN-D4": 49.9, "LC-ωPBE-D3(BJ)": 56.3, "ωB97M-V in C-PCM": 67.3}, "energy_without_thermal_terms_by_ωB97M-V_kJ_per_mol": -31.6, "centre": "Si6", "centre's_charge": 2.02, "centre's_neighbours": [{"atoms": "Si6–N5", "group": "NH(Si), which leaves", "length_ang": 1.691, "bond_order": 0.8, "charge": -1.22, "hydrogen_bonds_accepted": 0}, {"atoms": "Si6–F7", "group": "F", "length_ang": 1.634, "bond_order": 0.58, "charge": -0.6, "hydrogen_bonds_accepted": 0, "angle_from_the_leaving_atom": 100}, {"atoms": "Si6–F8", "group": "F", "length_ang": 1.61, "bond_order": 0.63, "charge": -0.58, "hydrogen_bonds_accepted": 0, "angle_from_the_leaving_atom": 122}, {"atoms": "Si6–F9", "group": "F", "length_ang": 1.605, "bond_order": 0.63, "charge": -0.58, "hydrogen_bonds_accepted": 0, "angle_from_the_leaving_atom": 121}, {"atoms": "Si6–O12", "group": "OH₂", "length_ang": 2.211, "bond_order": 0.24, "charge": -0.7, "hydrogen_bonds_accepted": 1, "angle_from_the_leaving_atom": 83}]}, {"point": "intermediate 1", "what": "an adduct", "molecules": "Si₂H₆NO₄F₃ + H₃O⁺ + 2 H₂O", "free_energy_at_25_C_kJ_per_mol": {"ωB97M-V": 43.0, "PBE0-D3(BJ)": 42.0, "r²SCAN-D4": 38.7, "LC-ωPBE-D3(BJ)": 44.1, "ωB97M-V in C-PCM": 53.0}, "energy_without_thermal_terms_by_ωB97M-V_kJ_per_mol": -39.5, "centre": "Si6", "centre's_charge": 2.01, "centre's_neighbours": [{"atoms": "Si6–N5", "group": "NH(Si), which leaves", "length_ang": 1.708, "bond_order": 0.78, "charge": -1.22, "hydrogen_bonds_accepted": 0}, {"atoms": "Si6–F7", "group": "F", "length_ang": 1.626, "bond_order": 0.61, "charge": -0.59, "hydrogen_bonds_accepted": 0, "angle_from_the_leaving_atom": 122}, {"atoms": "Si6–F8", "group": "F", "length_ang": 1.661, "bond_order": 0.56, "charge": -0.63, "hydrogen_bonds_accepted": 0, "angle_from_the_leaving_atom": 96}, {"atoms": "Si6–F9", "group": "F", "length_ang": 1.624, "bond_order": 0.6, "charge": -0.59, "hydrogen_bonds_accepted": 0, "angle_from_the_leaving_atom": 121}, {"atoms": "Si6–O10", "group": "OH₂", "length_ang": 1.932, "bond_order": 0.36, "charge": -0.69, "hydrogen_bonds_accepted": 0, "angle_from_the_leaving_atom": 89}]}, {"point": "saddle 2", "what": "Between the two ends of its descents, H20 moves from O11 to O10.", "unstable_mode_per_cm": "183i", "that_mode_mostly_changes": ["O10–H20", "O11–H20"], "free_energy_at_25_C_kJ_per_mol": {"ωB97M-V": 55.9, "PBE0-D3(BJ)": 52.1, "r²SCAN-D4": 43.7, "LC-ωPBE-D3(BJ)": 53.9, "ωB97M-V in C-PCM": 75.1}, "energy_without_thermal_terms_by_ωB97M-V_kJ_per_mol": -18.1, "centre": "Si6", "centre's_charge": 1.99, "centre's_neighbours": [{"atoms": "Si6–N5", "group": "NH(Si), which leaves", "length_ang": 1.719, "bond_order": 0.76, "charge": -1.22, "hydrogen_bonds_accepted": 0}, {"atoms": "Si6–F7", "group": "F", "length_ang": 1.631, "bond_order": 0.61, "charge": -0.59, "hydrogen_bonds_accepted": 0, "angle_from_the_leaving_atom": 124}, {"atoms": "Si6–F8", "group": "F", "length_ang": 1.679, "bond_order": 0.53, "charge": -0.64, "hydrogen_bonds_accepted": 0, "angle_from_the_leaving_atom": 94}, {"atoms": "Si6–F9", "group": "F", "length_ang": 1.712, "bond_order": 0.47, "charge": -0.61, "hydrogen_bonds_accepted": 1, "angle_from_the_leaving_atom": 91}, {"atoms": "Si6–O11", "group": "OH₂", "length_ang": 1.745, "bond_order": 0.54, "charge": -0.74, "hydrogen_bonds_accepted": 0, "angle_from_the_leaving_atom": 119}], "other_changing_bonds": [{"atoms": "O10–H20", "length_ang": 1.276, "bond_order": 0.35}, {"atoms": "O11–H20", "length_ang": 1.15, "bond_order": 0.47}]}, {"point": "intermediate 2", "what": "an adduct", "molecules": "Si₂H₅NO₄F₃⁻ + 2 H₃O⁺ + H₂O", "free_energy_at_25_C_kJ_per_mol": {"ωB97M-V": 54.1, "PBE0-D3(BJ)": 52.9, "r²SCAN-D4": 47.9, "LC-ωPBE-D3(BJ)": 54.4, "ωB97M-V in C-PCM": 73.9}, "energy_without_thermal_terms_by_ωB97M-V_kJ_per_mol": -31.4, "centre": "Si6", "centre's_charge": 1.97, "centre's_neighbours": [{"atoms": "Si6–N5", "group": "NH(Si), which leaves", "length_ang": 1.721, "bond_order": 0.76, "charge": -1.22, "hydrogen_bonds_accepted": 0}, {"atoms": "Si6–F7", "group": "F", "length_ang": 1.634, "bond_order": 0.6, "charge": -0.6, "hydrogen_bonds_accepted": 0, "angle_from_the_leaving_atom": 122}, {"atoms": "Si6–F8", "group": "F", "length_ang": 1.683, "bond_order": 0.53, "charge": -0.64, "hydrogen_bonds_accepted": 0, "angle_from_the_leaving_atom": 94}, {"atoms": "Si6–F9", "group": "F", "length_ang": 1.781, "bond_order": 0.41, "charge": -0.58, "hydrogen_bonds_accepted": 1, "angle_from_the_leaving_atom": 88}, {"atoms": "Si6–O11", "group": "OH", "length_ang": 1.69, "bond_order": 0.65, "charge": -0.86, "hydrogen_bonds_accepted": 1, "angle_from_the_leaving_atom": 121}]}, {"point": "saddle 3", "what": "Between the two ends of its descents, H18 moves from O10 to N5.", "unstable_mode_per_cm": "598i", "that_mode_mostly_changes": ["N5–H18", "O10–H18"], "free_energy_at_25_C_kJ_per_mol": {"ωB97M-V": 57.8, "PBE0-D3(BJ)": 49.7, "r²SCAN-D4": 42.0, "LC-ωPBE-D3(BJ)": 53.4, "ωB97M-V in C-PCM": 74.0}, "energy_without_thermal_terms_by_ωB97M-V_kJ_per_mol": -21.2, "centre": "Si6", "centre's_charge": 1.99, "centre's_neighbours": [{"atoms": "Si6–N5", "group": "NH(Si), which leaves", "length_ang": 1.794, "bond_order": 0.62, "charge": -1.13, "hydrogen_bonds_accepted": 1}, {"atoms": "Si6–F7", "group": "F", "length_ang": 1.693, "bond_order": 0.49, "charge": -0.63, "hydrogen_bonds_accepted": 0, "angle_from_the_leaving_atom": 90}, {"atoms": "Si6–F8", "group": "F", "length_ang": 1.69, "bond_order": 0.52, "charge": -0.64, "hydrogen_bonds_accepted": 0, "angle_from_the_leaving_atom": 90}, {"atoms": "Si6–F9", "group": "F", "length_ang": 1.632, "bond_order": 0.61, "charge": -0.59, "hydrogen_bonds_accepted": 0, "angle_from_the_leaving_atom": 120}, {"atoms": "Si6–O11", "group": "OH", "length_ang": 1.685, "bond_order": 0.66, "charge": -0.83, "hydrogen_bonds_accepted": 1, "angle_from_the_leaving_atom": 120}], "other_changing_bonds": [{"atoms": "N5–H18", "length_ang": 1.396, "bond_order": 0.33}, {"atoms": "O10–H18", "length_ang": 1.15, "bond_order": 0.49}]}, {"point": "intermediate 3", "what": "an adduct", "molecules": "Si₂H₆NO₄F₃ + H₃O⁺ + 2 H₂O", "free_energy_at_25_C_kJ_per_mol": {"ωB97M-V": 9.2, "PBE0-D3(BJ)": 6.1, "r²SCAN-D4": 1.6, "LC-ωPBE-D3(BJ)": 7.3, "ωB97M-V in C-PCM": 25.8}, "energy_without_thermal_terms_by_ωB97M-V_kJ_per_mol": -79.8, "centre": "Si6", "centre's_charge": 2.03, "centre's_neighbours": [{"atoms": "Si6–N5", "group": "NH₂(Si), which leaves", "length_ang": 1.959, "bond_order": 0.44, "charge": -0.97, "hydrogen_bonds_accepted": 0}, {"atoms": "Si6–F7", "group": "F", "length_ang": 1.629, "bond_order": 0.59, "charge": -0.59, "hydrogen_bonds_accepted": 0, "angle_from_the_leaving_atom": 87}, {"atoms": "Si6–F8", "group": "F", "length_ang": 1.624, "bond_order": 0.61, "charge": -0.59, "hydrogen_bonds_accepted": 0, "angle_from_the_leaving_atom": 88}, {"atoms": "Si6–F9", "group": "F", "length_ang": 1.664, "bond_order": 0.56, "charge": -0.62, "hydrogen_bonds_accepted": 0, "angle_from_the_leaving_atom": 178}, {"atoms": "Si6–O12", "group": "OH", "length_ang": 1.662, "bond_order": 0.7, "charge": -0.86, "hydrogen_bonds_accepted": 1, "angle_from_the_leaving_atom": 88}]}, {"point": "saddle 4", "what": "Between the two ends of its descents, Si6–N5 breaks.", "unstable_mode_per_cm": "60i", "that_mode_mostly_changes": ["N5–Si6"], "free_energy_at_25_C_kJ_per_mol": {"ωB97M-V": 26.8, "PBE0-D3(BJ)": 24.2, "r²SCAN-D4": 17.0, "LC-ωPBE-D3(BJ)": 30.7, "ωB97M-V in C-PCM": 37.7}, "energy_without_thermal_terms_by_ωB97M-V_kJ_per_mol": -51.0, "centre": "Si6", "centre's_charge": 2.08, "centre's_neighbours": [{"atoms": "Si6–N5", "group": "NH₂(Si), which leaves", "length_ang": 2.584, "bond_order": 0.15, "charge": -1.02, "hydrogen_bonds_accepted": 0}, {"atoms": "Si6–F7", "group": "F", "length_ang": 1.598, "bond_order": 0.64, "charge": -0.57, "hydrogen_bonds_accepted": 0, "angle_from_the_leaving_atom": 76}, {"atoms": "Si6–F8", "group": "F", "length_ang": 1.616, "bond_order": 0.61, "charge": -0.6, "hydrogen_bonds_accepted": 0, "angle_from_the_leaving_atom": 173}, {"atoms": "Si6–F9", "group": "F", "length_ang": 1.602, "bond_order": 0.62, "charge": -0.57, "hydrogen_bonds_accepted": 0, "angle_from_the_leaving_atom": 78}, {"atoms": "Si6–O13", "group": "OH", "length_ang": 1.594, "bond_order": 0.84, "charge": -0.92, "hydrogen_bonds_accepted": 0, "angle_from_the_leaving_atom": 86}], "other_imaginary_modes_counted_as_real_per_cm": ["10i"]}, {"point": "the products' complex", "molecules": "SiH₆NO₃⁺ + SiHOF₃ + 3 H₂O", "free_energy_at_25_C_kJ_per_mol": {"ωB97M-V": -26.7, "PBE0-D3(BJ)": -28.9, "r²SCAN-D4": -35.0, "LC-ωPBE-D3(BJ)": -23.4, "ωB97M-V in C-PCM": -30.9}, "energy_without_thermal_terms_by_ωB97M-V_kJ_per_mol": -99.5, "centre": "Si6", "centre's_charge": 2.12, "centre's_neighbours": [{"atoms": "Si6–N5", "group": "NH₃(Si), which leaves", "length_ang": 4.165, "bond_order": 0, "charge": -0.81, "hydrogen_bonds_accepted": 0}, {"atoms": "Si6–F7", "group": "F", "length_ang": 1.593, "bond_order": 0.64, "charge": -0.57, "hydrogen_bonds_accepted": 0}, {"atoms": "Si6–F8", "group": "F", "length_ang": 1.591, "bond_order": 0.65, "charge": -0.57, "hydrogen_bonds_accepted": 0}, {"atoms": "Si6–F9", "group": "F", "length_ang": 1.587, "bond_order": 0.66, "charge": -0.57, "hydrogen_bonds_accepted": 0}, {"atoms": "Si6–O11", "group": "OH", "length_ang": 1.58, "bond_order": 0.88, "charge": -0.92, "hydrogen_bonds_accepted": 0}]}], "barrier": {"at_25_C_kJ_per_mol": {"ωB97M-V": 57.8, "PBE0-D3(BJ)": 53.5, "r²SCAN-D4": 49.9, "LC-ωPBE-D3(BJ)": 56.3, "ωB97M-V in C-PCM": 75.1}, "range_over_the_methods_kJ_per_mol": 25.2, "that_range_as_percent_of_ωB97M-V's_barrier": 44, "by_ωB97M-V_it_runs": "from the separate reactants to saddle 3", "its_parts_by_ωB97M-V_kJ_per_mol": {"energy_in_a_vacuum": 25.3, "the_continuum": -46.5, "zero_point_energy": 12.2, "thermal_enthalpy": -10.5, "minus_T_times_entropy": 77.3}, "the_same_rise_by_the_structures'_B3LYP-D4_kJ_per_mol": 47.8}, "rates": [{"celsius": 25, "barrier_by_ωB97M-V_kJ_per_mol": 57.8, "log10_of_the_rate_per_second_with_1_mol_per_L_of_etchant": {"ωB97M-V": 2.7, "PBE0-D3(BJ)": 3.4, "r²SCAN-D4": 4.0, "LC-ωPBE-D3(BJ)": 2.9, "ωB97M-V in C-PCM": -0.4}, "log10_of_the_dilute_rate_constant_from_the_separate_reactants_by_ωB97M-V_L_per_mol_s": 2.7}, {"celsius": 80, "barrier_by_ωB97M-V_kJ_per_mol": 71.3, "log10_of_the_rate_per_second_with_1_mol_per_L_of_etchant": {"ωB97M-V": 2.3, "PBE0-D3(BJ)": 3.1, "r²SCAN-D4": 3.6, "LC-ωPBE-D3(BJ)": 2.7, "ωB97M-V in C-PCM": -0.2}}, {"celsius": 160, "barrier_by_ωB97M-V_kJ_per_mol": 90.9, "log10_of_the_rate_per_second_with_1_mol_per_L_of_etchant": {"ωB97M-V": 2.0, "PBE0-D3(BJ)": 2.8, "r²SCAN-D4": 3.3, "LC-ωPBE-D3(BJ)": 2.5, "ωB97M-V in C-PCM": 0.0}}], "another_path": {"mechanism": "associative: the centre takes a new group, and the bond breaks afterwards", "points": ["the reactants' complex", "saddle 1", "intermediate 1", {"point": "saddle 5", "what": "Between the two ends of its descents, H20 moves from O10 to N5.", "unstable_mode_per_cm": "739i", "that_mode_mostly_changes": ["N5–H20", "O10–H20"], "free_energy_at_25_C_kJ_per_mol": {"ωB97M-V": 59.5, "PBE0-D3(BJ)": 54.8, "r²SCAN-D4": 48.4, "LC-ωPBE-D3(BJ)": 56.9, "ωB97M-V in C-PCM": 68.6}, "energy_without_thermal_terms_by_ωB97M-V_kJ_per_mol": -16.5, "centre": "Si6", "centre's_charge": 2.02, "centre's_neighbours": [{"atoms": "Si6–N5", "group": "NH(Si), which leaves", "length_ang": 1.777, "bond_order": 0.65, "charge": -1.13, "hydrogen_bonds_accepted": 1}, {"atoms": "Si6–F7", "group": "F", "length_ang": 1.661, "bond_order": 0.56, "charge": -0.62, "hydrogen_bonds_accepted": 0, "angle_from_the_leaving_atom": 94}, {"atoms": "Si6–F8", "group": "F", "length_ang": 1.619, "bond_order": 0.62, "charge": -0.58, "hydrogen_bonds_accepted": 0, "angle_from_the_leaving_atom": 122}, {"atoms": "Si6–F9", "group": "F", "length_ang": 1.62, "bond_order": 0.62, "charge": -0.59, "hydrogen_bonds_accepted": 0, "angle_from_the_leaving_atom": 115}, {"atoms": "Si6–O12", "group": "OH₂", "length_ang": 1.854, "bond_order": 0.43, "charge": -0.71, "hydrogen_bonds_accepted": 0, "angle_from_the_leaving_atom": 91}], "other_changing_bonds": [{"atoms": "N5–H20", "length_ang": 1.366, "bond_order": 0.36}, {"atoms": "O10–H20", "length_ang": 1.17, "bond_order": 0.47}]}, {"point": "intermediate 4", "what": "an adduct", "molecules": "Si₂H₇NO₄F₃⁺ + 3 H₂O", "free_energy_at_25_C_kJ_per_mol": {"ωB97M-V": 33.4, "PBE0-D3(BJ)": 29.0, "r²SCAN-D4": 22.4, "LC-ωPBE-D3(BJ)": 31.7, "ωB97M-V in C-PCM": 39.4}, "energy_without_thermal_terms_by_ωB97M-V_kJ_per_mol": -52.6, "centre": "Si6", "centre's_charge": 2.04, "centre's_neighbours": [{"atoms": "Si6–N5", "group": "NH₂(Si), which leaves", "length_ang": 1.848, "bond_order": 0.55, "charge": -0.98, "hydrogen_bonds_accepted": 0}, {"atoms": "Si6–F7", "group": "F", "length_ang": 1.616, "bond_order": 0.65, "charge": -0.57, "hydrogen_bonds_accepted": 0, "angle_from_the_leaving_atom": 120}, {"atoms": "Si6–F8", "group": "F", "length_ang": 1.659, "bond_order": 0.55, "charge": -0.63, "hydrogen_bonds_accepted": 0, "angle_from_the_leaving_atom": 90}, {"atoms": "Si6–F9", "group": "F", "length_ang": 1.659, "bond_order": 0.55, "charge": -0.63, "hydrogen_bonds_accepted": 0, "angle_from_the_leaving_atom": 90}, {"atoms": "Si6–O10", "group": "OH₂", "length_ang": 1.719, "bond_order": 0.58, "charge": -0.72, "hydrogen_bonds_accepted": 0, "angle_from_the_leaving_atom": 116}]}, {"point": "saddle 6", "what": "Between the two ends of its descents, H19 moves from O10 to O11.", "unstable_mode_per_cm": "440i", "that_mode_mostly_changes": ["O11–H19", "O10–H19"], "free_energy_at_25_C_kJ_per_mol": {"ωB97M-V": 30.8, "PBE0-D3(BJ)": 25.2, "r²SCAN-D4": 17.8, "LC-ωPBE-D3(BJ)": 27.7, "ωB97M-V in C-PCM": 39.5}, "energy_without_thermal_terms_by_ωB97M-V_kJ_per_mol": -50.0, "note": "By ωB97M-V, with the thermal terms, it lies under a neighbouring minimum, and so is no barrier from that side.", "centre": "Si6", "centre's_charge": 2.03, "centre's_neighbours": [{"atoms": "Si6–N5", "group": "NH₂(Si), which leaves", "length_ang": 1.856, "bond_order": 0.54, "charge": -0.98, "hydrogen_bonds_accepted": 0}, {"atoms": "Si6–F7", "group": "F", "length_ang": 1.619, "bond_order": 0.64, "charge": -0.57, "hydrogen_bonds_accepted": 0, "angle_from_the_leaving_atom": 120}, {"atoms": "Si6–F8", "group": "F", "length_ang": 1.664, "bond_order": 0.54, "charge": -0.63, "hydrogen_bonds_accepted": 0, "angle_from_the_leaving_atom": 89}, {"atoms": "Si6–F9", "group": "F", "length_ang": 1.666, "bond_order": 0.54, "charge": -0.63, "hydrogen_bonds_accepted": 0, "angle_from_the_leaving_atom": 89}, {"atoms": "Si6–O10", "group": "OH₂", "length_ang": 1.697, "bond_order": 0.62, "charge": -0.76, "hydrogen_bonds_accepted": 0, "angle_from_the_leaving_atom": 116}], "other_changing_bonds": [{"atoms": "O10–H19", "length_ang": 1.164, "bond_order": 0.45}, {"atoms": "O11–H19", "length_ang": 1.257, "bond_order": 0.37}]}, "intermediate 3", "saddle 4", "the products' complex"], "barrier_at_25_C_kJ_per_mol": {"ωB97M-V": 59.5, "PBE0-D3(BJ)": 54.8, "r²SCAN-D4": 49.9, "LC-ωPBE-D3(BJ)": 56.9, "ωB97M-V in C-PCM": 68.6}}, "net_reaction": {"about": "That bond's reaction with the neutral reagent, between separate molecules in the continuum with no explicit water, each at 1 mol/L but for water, which is pure. Against eight measured equilibria, ωB97M-V's net reactions are 28 kJ/mol (109%) too favourable for the four in which HF replaces a borate's OH, and 6 (47%) off on average for the rest.", "smiles": "O + O[Si](O)(O)N[Si](F)(F)F >> N[Si](O)(O)O + O[Si](F)(F)F", "free_energy_at_25_C_kJ_per_mol": {"ωB97M-V": -31.3, "PBE0-D3(BJ)": -29.8, "r²SCAN-D4": -34.2, "LC-ωPBE-D3(BJ)": -28.2, "CCSD(T)": -32.3, "ωB97M-V in C-PCM": -35.0}, "energy_without_thermal_terms_by_ωB97M-V_kJ_per_mol": -13.3}, "other_saddles_or_held_points": {"about": "These are the structures' own B3LYP-D4 energies, with no thermal terms, above the reactants' complex. None is on the paths above.", "list": [{"between": ["an adduct", "an adduct"], "is_a_saddle": true, "energy_kJ_per_mol": -17.6, "changing_bonds_ang": ["O–H 1.16", "O–H 1.26"]}, {"between": ["intermediate 3", "an adduct"], "is_a_saddle": true, "energy_kJ_per_mol": 1.3, "changing_bonds_ang": ["Si–O 2.63"]}, {"between": ["the products' complex", "an adduct"], "is_a_saddle": true, "energy_kJ_per_mol": 1.8, "changing_bonds_ang": ["N–Si 2.86"]}, {"between": ["intermediate 3", "an adduct"], "is_a_saddle": true, "energy_kJ_per_mol": 14.5, "changing_bonds_ang": ["Si–O 2.97", "O–H 1.07", "O–H 1.41"]}, {"between": ["intermediate 3", "intermediate 1"], "is_a_saddle": true, "energy_kJ_per_mol": 43.3, "changing_bonds_ang": ["N–H 1.41", "O–H 1.07", "O–H 1.15", "O–H 1.42"]}]}, "starts_in_the_search": 9913, "series": ["SiF₃ bound to N, in which what changes is the group that leaves", "MF₃–NHM(OH)₃, in which what changes is the element M", "SiF₃–NHSi(OH)₃ with each etchant"], "structures_ang": {"the separate cluster": ["O -2.214 -0.856 0.028", "Si -0.691 -0.526 0.511", "O -0.773 -0.375 2.138", "O 0.440 -1.610 0.039", "N -0.177 0.887 -0.328", "Si 1.222 1.124 -1.213", "F 1.352 0.213 -2.513", "F 2.561 0.841 -0.400", "F 1.304 2.630 -1.719", "H -2.801 -1.369 0.605", "H 0.039 -0.198 2.639", "H 0.555 -2.449 0.509", "H -0.816 1.686 -0.296"], "the reactants' complex": ["O 1.112 -0.731 -3.322", "Si 0.982 -0.413 -1.725", "O 1.924 -1.457 -0.915", "O 1.398 1.172 -1.566", "N -0.623 -0.499 -1.099", "Si -1.947 0.486 -1.365", "F -1.792 1.173 -2.799", "F -2.158 1.720 -0.381", "F -3.333 -0.292 -1.392", "O 1.806 -1.459 1.814", "O -2.289 -0.518 1.443", "O 0.005 0.402 2.244", "O 0.755 2.369 0.831", "H 0.978 -1.635 -3.642", "H 1.910 -1.473 0.074", "H 2.171 1.519 -2.038", "H -0.764 -1.220 -0.389", "H 0.691 -0.327 2.104", "H 2.656 -1.242 2.233", "H 1.558 -2.327 2.175", "H -3.044 -0.067 1.855", "H -2.409 -1.458 1.658", "H 0.278 1.212 1.649", "H -0.898 0.046 1.939", "H 0.028 2.992 0.673", "H 1.007 2.028 -0.059"], "saddle 1": ["O 2.560 -1.346 -2.235", "Si 1.061 -0.950 -1.724", "O 0.322 -2.220 -0.958", "O 0.339 -0.538 -3.128", "N 0.956 0.266 -0.523", "Si 0.965 1.954 -0.606", "F 1.821 2.161 -1.983", "F -0.326 2.793 -1.074", "F 1.902 2.819 0.369", "O -1.276 -1.767 1.101", "O 0.107 -0.617 2.907", "O -0.211 1.772 1.257", "O -2.491 0.456 0.478", "H 3.242 -1.554 -1.580", "H 0.351 -3.110 -1.344", "H -0.589 -0.258 -3.113", "H 0.745 -0.114 0.398", "H -0.667 -1.384 1.848", "H -1.829 -0.971 0.800", "H -0.687 -2.022 0.324", "H 1.030 -0.904 2.993", "H 0.148 0.300 2.566", "H -0.356 2.616 1.716", "H -1.111 1.412 1.049", "H -2.667 0.596 -0.468", "H -3.339 0.609 0.926"], "intermediate 1": ["O -2.989 -1.822 -0.591", "Si -1.592 -1.053 -0.222", "O -1.633 0.520 -0.738", "O -1.414 -0.832 1.399", "N -0.402 -2.024 -0.964", "Si 1.292 -1.903 -1.145", "F 2.317 -2.556 -0.065", "F 1.437 -3.195 -2.178", "F 1.959 -0.867 -2.203", "O 1.259 -0.375 0.037", "O -0.278 1.377 2.589", "O -0.336 2.518 0.349", "O 2.081 2.057 -0.606", "H -3.828 -1.464 -0.265", "H -1.836 0.685 -1.673", "H -1.330 -1.619 1.960", "H -0.794 -2.823 -1.466", "H 1.466 -0.504 0.977", "H 1.650 0.502 -0.249", "H -0.286 2.151 1.328", "H -0.858 1.755 3.269", "H -0.719 0.546 2.287", "H -0.861 1.804 -0.138", "H 0.596 2.474 -0.026", "H 2.852 2.400 -0.123", "H 2.248 2.247 -1.545"], "saddle 2": ["O 1.817 2.877 0.858", "Si 0.690 1.723 0.582", "O -0.708 2.455 0.166", "O 1.088 0.916 -0.835", "N 0.597 0.678 1.926", "Si -0.283 -0.783 2.138", "F -1.684 -0.884 2.967", "F 0.577 -1.257 3.500", "F -1.182 -0.492 0.710", "O 0.880 -1.933 -0.995", "O 0.265 -2.229 1.329", "O -0.642 0.747 -2.806", "O -2.158 -0.892 -1.766", "H 2.677 2.641 1.236", "H -1.298 2.762 0.871", "H 1.991 1.050 -1.169", "H 1.274 0.877 2.663", "H 0.994 -0.957 -1.075", "H 0.147 -2.164 -1.592", "H 0.534 -2.147 0.214", "H -0.207 0.358 -3.587", "H 0.916 -2.777 1.800", "H 0.067 0.881 -2.098", "H -3.094 -0.640 -1.825", "H -1.918 -0.834 -0.814", "H -1.341 0.023 -2.397"], "intermediate 2": ["O 0.463 3.961 0.367", "Si -0.036 2.410 0.217", "O -1.518 2.588 -0.458", "O 0.967 1.584 -0.832", "N 0.014 1.595 1.712", "Si -0.458 -0.012 2.110", "F -1.930 -0.361 2.726", "F 0.210 0.040 3.655", "F -1.197 -0.134 0.494", "O 1.735 -0.879 -0.563", "O 0.493 -1.330 1.647", "O 0.469 -2.319 -2.390", "O -1.628 -2.164 -0.930", "H 1.381 4.141 0.617", "H -2.057 1.786 -0.527", "H 0.994 1.875 -1.758", "H 0.473 2.105 2.466", "H 1.477 0.094 -0.725", "H 1.322 -1.428 -1.297", "H 1.274 -1.145 0.315", "H 0.806 -3.219 -2.544", "H 1.091 -1.655 2.338", "H 0.398 -1.905 -3.268", "H -2.438 -2.022 -1.455", "H -1.475 -1.346 -0.346", "H -0.830 -2.260 -1.571"], "saddle 3": ["O 1.402 1.484 0.281", "Si -0.030 1.831 1.016", "O -0.746 3.126 0.327", "O 0.133 2.161 2.604", "N -0.962 0.349 1.001", "Si -1.949 -0.153 -0.411", "F -0.955 0.769 -1.424", "F -2.931 -1.090 0.596", "F -3.239 0.740 -0.858", "O 0.523 -1.678 1.410", "O -1.519 -1.514 -1.306", "O 0.717 -1.792 -2.414", "O 2.185 -0.988 -0.501", "H 1.972 2.214 -0.008", "H -0.880 3.116 -0.634", "H 0.539 2.991 2.894", "H -1.519 0.274 1.860", "H -0.127 -0.743 1.246", "H 1.383 -1.449 -1.702", "H 1.285 -1.589 0.761", "H -0.239 -1.675 -2.006", "H -1.901 -2.355 -1.010", "H 0.898 -1.654 2.309", "H 0.788 -1.219 -3.200", "H 2.027 -0.030 -0.298", "H 3.145 -1.126 -0.531"], "intermediate 3": ["O 1.526 0.362 -1.055", "Si 0.952 -1.131 -0.876", "O 2.103 -2.238 -1.145", "O -0.361 -1.472 -1.787", "N 0.311 -1.382 0.787", "Si 1.162 -0.480 2.304", "F 2.585 -0.809 1.583", "F 0.574 -1.657 3.255", "F 1.927 0.276 3.574", "O -2.778 -0.506 -0.712", "O -1.690 1.553 0.294", "O 0.219 0.843 1.955", "O -0.115 2.460 -1.579", "H 0.941 1.136 -1.255", "H 3.015 -2.086 -0.852", "H -0.305 -1.463 -2.756", "H -0.694 -1.168 0.816", "H 0.352 -2.391 0.983", "H -3.478 -0.284 -1.347", "H -2.061 -0.925 -1.235", "H -1.150 1.970 -0.454", "H -2.164 0.715 -0.104", "H 0.357 1.608 2.538", "H -0.476 2.482 -2.482", "H -1.012 1.244 0.973", "H 0.260 3.343 -1.424"], "saddle 4": ["O -0.324 -2.846 -1.243", "Si -0.047 -1.621 -0.205", "O 0.891 -2.247 0.994", "O -1.374 -1.015 0.547", "N 0.610 -0.267 -1.045", "Si -0.798 0.851 -2.901", "F 0.695 0.878 -3.472", "F -1.571 1.429 -4.196", "F -1.412 -0.628 -2.875", "O 1.131 1.808 1.975", "O -1.180 1.656 0.889", "O 1.729 -0.429 2.881", "O -1.226 1.905 -1.785", "H -0.782 -2.650 -2.075", "H 1.602 -2.869 0.773", "H -1.855 -1.559 1.190", "H 0.893 0.514 -0.447", "H 1.418 -0.505 -1.624", "H 1.378 0.839 2.357", "H 0.198 1.776 1.541", "H -1.886 2.162 1.322", "H 1.777 2.040 1.284", "H 1.271 -0.596 3.720", "H 1.435 -1.143 2.264", "H -1.137 1.814 -0.801", "H -1.436 0.702 0.931"], "the products' complex": ["O 0.499 1.353 2.298", "Si 0.956 0.133 1.365", "O 1.084 0.593 -0.174", "O 2.198 -0.706 1.983", "N -0.324 -1.166 1.431", "Si -1.785 1.315 -1.578", "F -2.007 0.865 -0.066", "F -0.879 2.622 -1.516", "F -3.202 1.804 -2.096", "O -0.674 3.533 1.383", "O -1.260 0.175 -2.537", "O 0.327 -3.242 -0.409", "O 0.899 -1.217 -2.111", "H 0.058 2.176 1.932", "H 1.208 -0.070 -0.904", "H 3.067 -0.295 2.110", "H -0.101 -1.977 0.805", "H -0.532 3.646 0.429", "H -0.318 4.340 1.786", "H -0.428 -0.383 -2.413", "H 1.056 -3.824 -0.140", "H -1.244 -0.814 1.136", "H -0.401 -3.838 -0.648", "H -0.446 -1.549 2.379", "H 1.515 -1.419 -2.832", "H 0.735 -2.058 -1.612"], "saddle 5": ["O 0.250 2.442 -2.336", "Si -0.125 1.530 -1.041", "O -0.245 2.592 0.178", "O -1.452 0.597 -1.218", "N 1.176 0.344 -0.803", "Si 1.816 -0.147 0.780", "F 3.389 0.201 0.375", "F 1.856 0.877 2.034", "F 2.142 -1.726 0.937", "O 0.367 -1.774 -1.938", "O -1.327 1.367 2.397", "O 0.110 -0.570 1.373", "O -1.227 -2.453 0.067", "H 0.345 2.032 -3.209", "H -0.674 2.306 1.018", "H -1.074 1.659 3.289", "H 1.972 0.625 -1.388", "H -0.263 -2.190 -1.278", "H 1.105 -2.397 -2.069", "H 0.766 -0.801 -1.424", "H -2.291 1.255 2.419", "H -2.165 -2.252 -0.088", "H -2.324 1.013 -1.295", "H -0.436 -1.287 0.932", "H -0.483 0.100 1.833", "H -1.208 -3.343 0.455"], "intermediate 4": ["O -0.536 1.694 -1.234", "Si -1.741 0.689 -0.891", "O -1.529 -0.884 -1.153", "O -3.049 1.254 -1.650", "N -2.080 0.868 0.921", "Si -0.753 0.402 2.120", "F -1.001 0.567 3.707", "F -1.333 -1.152 2.147", "F -0.133 1.937 2.013", "O 0.701 -0.193 1.422", "O 0.699 -2.139 -0.165", "O 1.967 1.117 -0.301", "O 2.738 -1.119 -1.641", "H 0.404 1.546 -0.960", "H -0.743 -1.407 -0.856", "H -3.863 0.731 -1.713", "H -2.346 1.851 1.081", "H -2.927 0.317 1.127", "H 0.712 -1.109 0.926", "H 1.316 0.434 0.859", "H 0.740 -3.080 0.069", "H 1.482 -1.934 -0.739", "H 2.380 0.395 -0.843", "H 2.646 1.790 -0.136", "H 3.639 -1.457 -1.507", "H 2.608 -1.116 -2.604"], "saddle 6": ["O -0.549 1.663 -1.255", "Si -1.757 0.669 -0.900", "O -1.556 -0.910 -1.162", "O -3.063 1.227 -1.669", "N -2.097 0.849 0.906", "Si -0.749 0.406 2.102", "F -0.979 0.584 3.695", "F -1.343 -1.148 2.157", "F -0.176 1.965 1.979", "O 0.683 -0.184 1.409", "O 0.792 -2.092 -0.056", "O 1.958 1.181 -0.371", "O 2.721 -1.162 -1.609", "H 0.396 1.528 -0.979", "H -0.779 -1.427 -0.863", "H -3.880 0.707 -1.724", "H -2.374 1.829 1.064", "H -2.935 0.287 1.118", "H 0.743 -1.178 0.805", "H 1.284 0.460 0.912", "H 0.922 -2.981 0.315", "H 1.562 -1.880 -0.664", "H 2.375 0.444 -0.881", "H 2.620 1.885 -0.285", "H 3.624 -1.496 -1.480", "H 2.557 -1.226 -2.564"]}, "run_times": ["search by a learned potential (OrbMol-v2) plus a model of solvation (26 atoms): 693 s on 32 vCPUs (AMD EPYC).", "convergence of saddles, with the descents to their ends, by B3LYP-D4 in C-PCM water, in PySCF, 11 runs (26 atoms): 303 to 2,342 s each on 8 vCPUs (AMD EPYC, Intel Xeon).", "relaxation of the lowest candidates by B3LYP-D4 in C-PCM water, in PySCF, 6 runs (26 atoms): 384 to 605 s each on 8 vCPUs (AMD EPYC, Intel Xeon).", "vibrations by B3LYP-D4 in C-PCM water, in PySCF, 13 runs (13 to 26 atoms): 171 to 1,361 s each on 16 vCPUs (AMD EPYC, Intel Xeon).", "def2-TZVPD single points in PySCF, in four functionals in SMD water, and in ωB97M-V also in C-PCM and a vacuum, 16 runs (26 atoms): 436 to 647 s each on 8 vCPUs (AMD EPYC, Intel Xeon).", "search by a learned potential (OrbMol-v2) plus a model of solvation, 2 runs (13 atoms): 114 to 310 s each on 16 vCPUs (AMD EPYC).", "relaxation of the lowest candidates by B3LYP-D4 in C-PCM water, in PySCF, 5 runs (3 to 13 atoms): 16 to 199 s each on 4 vCPUs (AMD EPYC).", "vibrations by B3LYP-D4 in C-PCM water, in PySCF, 4 runs (3 to 13 atoms): 7 to 149 s each on 4 vCPUs (AMD EPYC, Intel Xeon).", "search by a learned potential (OrbMol-v2) plus a model of solvation, 3 runs (3 to 10 atoms): 10 to 237 s each on 4 vCPUs (AMD EPYC).", "def2-TZVPD single points in PySCF, in four functionals in SMD water, and in ωB97M-V also in C-PCM and a vacuum, 5 runs (3 to 13 atoms): 18 to 250 s each on 4 vCPUs (AMD EPYC)."]}